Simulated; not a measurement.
{"formula": "Ag2SnSb", "space_group": "C2/m", "property": "Mössbauer parameters", "of": {"nucleus": "119Sn"}, "method": {"name": "r²SCAN", "program": "dft", "known_error": "In our tests its isomer shifts missed 27 measured ones by 0.12 mm/s on average, and its splittings were typically a quarter off, and too large for tin(II)."}, "notes": ["The parameters are for atoms at rest. Velocities are for the γ ray of 23.87 keV. The splitting has the sign of eQVzz, for the excited level's tabulated quadrupole moment Q of −132 mb (Stone, IAEA, INDC(NDS)-0833, 2021).", "The isomer shift is against CaSnO₃ or SnO₂, from the density at the nucleus by a straight line that is fitted to the measured shifts of 27 sites. How well it ranks similar crystals hasn't been tested.", "Spin–orbit coupling is left out, which can move the gradients at and beside Sn and Sb. In our tests it moved some heavy elements' by next to nothing, and Bi's in Bi₂Se₃ by over half."], "values": {"sites": {"Sn": {"isomer_shift_mm_per_s": 2.69, "quadrupole_splitting_mm_per_s": 0.75, "Vzz_1e21_V_per_m2": -8.73, "asymmetry": 0.49, "Vzz_axis": "at 41° to its shortest bond (to Ag)"}}}, "structure": {"cell": {"a": 17.719, "b": 3.52, "c": 5.922, "beta": 98.48}, "sites": [["Ag", "4i", 0.0102, 0, 0.2534], ["Ag", "4i", 0.2549, 0, 0.6925], ["Sn", "4i", 0.3861, 0, 0.4419], ["Sb", "4i", 0.1397, 0, 0.0094]], "relaxed_in": "r²SCAN", "starting_structure": "a calculated one from the Alexandria database"}, "ground_state": {"method": "r²SCAN", "program": "dft", "energy_above_hull_meV_per_atom": 155, "magnetic_order": "none"}, "notes_on_the_results": {"notes": ["By Löwdin's projections, Sn's valence shell holds 1.74 s and 2.67 p electrons, of which the p orbital along the axis of Vzz holds 1.05 electrons, and the two across it 0.81 each on average. These counts move charge from anions to cations, so they compare only between sites with like neighbours, and to about 0.03 electron. In our tests such counts followed large changes of a gradient, but not always those of about 10%. In a few test crystals an s electron was worth about +3.6 mm/s of shift, and a p electron −0.4.", "The remaining notes are on the crystal's structure and ground state.", "The crystal's relaxation began in space group P-1 with 8 atoms in the primitive cell, and ended within 0.03 Å of the higher symmetry of space group C2/m."]}, "run_times": {"this_property": ["r²SCAN single point with electric field gradients, 2 runs (8 atoms): 33 s (1,080 k-points) and 77 s (2,208 k-points) on 16 vCPUs (Intel Xeon).", "r²SCAN single point (8 atoms, 490 k-points): 17 s on 16 vCPUs (AMD EPYC).", "Together these used 34 vCPU-minutes."]}}